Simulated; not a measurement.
{"material": "amorphous Hf₄₀Zr₃₅Ta₂₅ oxide", "family": "amorphous high-κ oxides", "design": {"base": "Ta", "second": "Hf", "second_percent": 40, "third": "Zr", "third_percent": 35, "fourth": null, "fourth_percent": 0, "nitrogen": 0}, "nominal_atomic_percent": {"Hf": 12.8, "O": 68.0, "Ta": 8.0, "Zr": 11.2}, "method": "One cell of this glass, which learned potentials quenched from the melt and DFT then relaxed. One cell's values scatter about the glass's. Springs kept the hot anions from pairing. So fast a quench leaves more disorder than a real glass has, and the composition may really crystallise or unmix. VASP then calculated the cells in r²SCAN+rVV10 at one k-point, without spin. A cell counts as relaxed if no force is over 0.15 eV/Å. A learned potential proposes how the ions follow a strain or a field, and directions in which it slides are pinned. That can leave one cell's modulus a fifth too high. The moduli are Voigt's averages, an upper bound. Neighbours are counted within 1.32 times the cation's usual distance to its three nearest anions, and their means are over the cations. The mean bond length averages each kind of bond's median. The formation energy is from the elements' crystals and molecules, whose runs had their own cutoff and k-meshes, with no correction. The electrons' responses are plain r²SCAN's. The spectrum is of independent electrons on a finer mesh, with the empty bands raised by HSE06's shift. Tauc's line is fitted where α is 30,000 to 200,000 per cm, and no gap is given where it ends well below the cells' lowest transitions. The index is at 633 nm, from ε∞ in a finite field, with that spectrum's dispersion.", "check_against_measurements": {"summary": "Against measurements on dense films and bulk glasses of oxides and oxynitrides, this method's mean error, and its root-mean-square error in a change, were: density 1% low and 5% (45 cases); Young's modulus 18% low and 21% (29 cases); index 1% high and 3% (34 cases); dielectric constant κ 3% low and 37% (76 cases); Tauc gap 13% low and 23% (31 cases, and 1 with no value). Over amorphous materials of all sorts, they were 1% high and 2% for 50 bond lengths, and 1% high and 13% for 53 coordination numbers. No formation energy or thermal conductivity was compared.", "properties": {"density": {"bar": "met", "least_change_taken_as_resolved": "12%"}, "Young's modulus": {"bar": "missed, with an error in a change of 21% (23% among films), against a bar of 11% and 64% for predicting no change", "least_change_taken_as_resolved": "26%"}, "refractive index": {"bar": "missed, with an error in a change of 4.1% among films, against a bar of 3.5% and 19% for predicting no change", "least_change_taken_as_resolved": "7%"}, "dielectric constant κ": {"bar": "missed, with an error in a change of 37% (45% among films), against a bar of 15% and 90% for predicting no change", "least_change_taken_as_resolved": "57%"}, "Tauc gap": {"bar": "missed, with an error in a change of 23%, against a bar of 9% and 39% for predicting no change", "least_change_taken_as_resolved": "26%"}, "mean bond length": {"bar": "missed, with an error in a change of 2.7% among films, against a bar of 2% and 22% for predicting no change", "least_change_taken_as_resolved": "4%"}, "mean coordination number": {"bar": "missed, with an error in a change of 13% (15% among films), against a bar of 10% and 69% for predicting no change", "least_change_taken_as_resolved": "17%"}}}, "known_limit": "In the comparison with measurements, five of nine films with much La or Zr had a calculated κ of 1.6 to 1.8 times the measured one, though two of LaLuO₃ had a third too little. So a rise in κ that comes from adding either may not be real.", "atoms_in_the_cell": {"Hf": 13, "O": 68, "Ta": 8, "Zr": 11}, "density_g_per_cm3": 7.971, "youngs_modulus_gpa": 128.629, "mean_coordination": 6.531, "mean_bond_length_angstrom": 2.098, "formation_energy_ev_per_atom": -3.528, "static_dielectric_constant": 22.626, "refractive_index": 2.173, "tauc_gap_ev": 4.953, "bulk_modulus_gpa": 106.771, "shear_modulus_gpa": 49.503, "electronic_dielectric_constant": 4.558, "hse06_gap_between_levels_at_gamma_ev": 4.591, "failures": [], "structure_from_the_learned_potential": {"cubic_cell_side_angstrom": 10.711, "positions_angstrom": {"Hf": [[4.862, 5.275, 6.584], [7.65, 7.212, 10.415], [8.28, 5.257, 2.941], [0.362, 9.619, 5.668], [2.814, 2.02, 5.709], [10.637, 8.957, 8.848], [5.555, 1.934, 7.571], [3.337, 9.316, 6.194], [5.454, 3.598, 3.154], [3.397, 6.353, 3.644], [7.358, 10.465, 10.056], [8.877, 8.777, 2.912], [8.731, 7.54, 6.737]], "O": [[9.36, 10.065, 10.031], [7.064, 0.448, 8.246], [8.736, 7.717, 8.841], [9.679, 2.804, 3.78], [0.745, 4.913, 8.268], [10.463, 8.325, 1.792], [6.257, 8.817, 9.463], [7.578, 8.852, 0.988], [1.485, 1.898, 7.182], [6.336, 5.284, 2.287], [0.117, 7.488, 7.246], [3.811, 5.076, 2.166], [3.519, 6.304, 10.112], [9.875, 1.18, 8.263], [1.982, 7.225, 1.954], [1.138, 10.281, 10.092], [1.676, 5.596, 4.451], [1.769, 2.665, 3.904], [6.347, 2.544, 9.433], [5.641, 7.197, 0.43], [1.595, 10.162, 2.232], [2.997, 5.674, 7.47], [4.222, 1.324, 9.095], [6.752, 9.491, 3.313], [4.394, 10.513, 2.745], [1.387, 9.889, 7.539], [4.39, 1.897, 4.349], [4.341, 7.089, 5.541], [6.873, 6.213, 5.922], [4.032, 2.513, 2.027], [9.014, 6.347, 0.944], [4.501, 4.79, 4.58], [3.614, 8.907, 0.37], [8.438, 3.688, 1.554], [1.928, 8.063, 5.478], [6.891, 1.819, 3.02], [9.511, 9.515, 7.183], [5.019, 9.588, 5.244], [2.18, 0.044, 4.979], [9.992, 0.515, 5.348], [6.668, 1.256, 5.919], [2.986, 1.009, 0.545], [3.936, 3.712, 10.187], [5.764, 0.297, 0.521], [9.032, 0.038, 2.871], [8.245, 1.439, 0.382], [4.017, 3.253, 6.852], [0.781, 7.707, 10.284], [9.35, 3.308, 9.592], [3.665, 8.83, 8.154], [7.2, 4.046, 4.283], [9.387, 5.171, 4.742], [9.766, 8.37, 4.749], [0.644, 4.013, 6.0], [4.744, 7.742, 3.012], [8.95, 5.505, 7.257], [7.363, 8.805, 6.024], [10.584, 5.187, 2.604], [3.812, 0.628, 6.882], [8.873, 2.825, 6.605], [7.045, 5.217, 10.175], [5.419, 6.522, 8.223], [6.386, 3.876, 7.063], [1.113, 5.084, 0.229], [5.96, 3.282, 0.99], [10.581, 1.795, 1.506], [7.767, 7.147, 3.439], [1.22, 2.362, 9.529]], "Ta": [[8.845, 1.805, 2.4], [7.978, 4.452, 6.068], [1.8, 8.926, 0.906], [0.264, 6.421, 1.193], [0.395, 4.021, 4.127], [4.635, 7.764, 9.317], [7.688, 3.451, 10.461], [4.644, 1.921, 0.219]], "Zr": [[10.588, 3.108, 7.803], [5.016, 5.222, 0.603], [8.583, 0.649, 6.727], [5.866, 0.458, 4.21], [6.151, 7.864, 4.752], [2.358, 4.761, 9.438], [1.302, 6.064, 6.5], [2.809, 1.029, 2.69], [5.465, 9.074, 1.66], [10.309, 1.261, 10.344], [2.32, 0.746, 8.702]]}}, "structure_relaxed_by_dft": {"cubic_cell_side_angstrom": 10.687, "positions_angstrom": {"Hf": [[4.838, 5.275, 6.587], [7.622, 7.185, 10.388], [8.271, 5.258, 2.918], [0.364, 9.6, 5.637], [2.788, 2.053, 5.701], [10.612, 8.936, 8.818], [5.535, 1.922, 7.553], [3.322, 9.305, 6.18], [5.433, 3.596, 3.16], [3.385, 6.359, 3.652], [7.351, 10.443, 10.039], [8.847, 8.744, 2.865], [8.706, 7.537, 6.718]], "O": [[9.349, 10.043, 10.016], [7.041, 0.452, 8.231], [8.712, 7.697, 8.818], [9.653, 2.782, 3.783], [0.734, 4.899, 8.239], [10.467, 8.331, 1.758], [6.254, 8.796, 9.461], [7.568, 8.836, 0.985], [1.462, 1.854, 7.164], [6.336, 5.274, 2.273], [0.111, 7.488, 7.217], [3.817, 5.057, 2.182], [3.506, 6.279, 10.085], [9.857, 1.153, 8.247], [1.973, 7.185, 1.958], [1.146, 10.241, 10.07], [1.668, 5.581, 4.437], [1.769, 2.649, 3.879], [6.322, 2.536, 9.411], [5.628, 7.18, 0.432], [1.588, 10.123, 2.254], [2.977, 5.69, 7.447], [4.225, 1.283, 9.08], [6.744, 9.467, 3.309], [4.383, 10.493, 2.746], [1.394, 9.851, 7.505], [4.379, 1.916, 4.363], [4.331, 7.079, 5.534], [6.87, 6.214, 5.926], [4.028, 2.498, 2.029], [8.981, 6.368, 0.982], [4.488, 4.786, 4.587], [3.608, 8.873, 0.371], [8.439, 3.677, 1.549], [1.93, 8.045, 5.43], [6.88, 1.822, 3.012], [9.497, 9.492, 7.158], [5.003, 9.573, 5.233], [2.18, 0.055, 4.962], [9.962, 0.521, 5.328], [6.64, 1.255, 5.904], [2.96, 1.006, 0.545], [3.94, 3.692, 10.167], [5.755, 0.296, 0.527], [9.002, 0.023, 2.868], [8.227, 1.435, 0.383], [3.97, 3.271, 6.888], [0.776, 7.678, 10.249], [9.331, 3.298, 9.565], [3.666, 8.855, 8.153], [7.191, 4.055, 4.271], [9.396, 5.144, 4.728], [9.745, 8.355, 4.717], [0.69, 3.96, 5.981], [4.738, 7.723, 3.011], [8.975, 5.494, 7.215], [7.354, 8.832, 6.014], [10.559, 5.166, 2.58], [3.794, 0.649, 6.858], [8.843, 2.81, 6.597], [7.038, 5.204, 10.143], [5.409, 6.511, 8.216], [6.357, 3.863, 7.036], [1.112, 5.061, 0.21], [5.954, 3.273, 0.997], [10.573, 1.778, 1.508], [7.747, 7.131, 3.452], [1.232, 2.376, 9.5]], "Ta": [[8.823, 1.796, 2.401], [7.952, 4.439, 6.054], [1.776, 8.927, 0.894], [0.283, 6.408, 1.179], [0.39, 4.018, 4.109], [4.611, 7.758, 9.315], [7.67, 3.432, 10.446], [4.632, 1.912, 0.225]], "Zr": [[10.562, 3.09, 7.777], [5.002, 5.207, 0.61], [8.549, 0.632, 6.703], [5.846, 0.46, 4.197], [6.142, 7.862, 4.75], [2.355, 4.722, 9.397], [1.267, 6.043, 6.483], [2.777, 1.032, 2.701], [5.449, 9.06, 1.66], [10.3, 1.267, 10.315], [2.33, 0.732, 8.676]]}}, "run_times": ["melt and quench on the learned potential PET-MAD-S 1.6 (with VASP's single points, to correct its pressure), 6 runs (97 to 103 atoms): 5,312 to 8,362 s each on 4 vCPUs (AMD EPYC).", "r²SCAN+rVV10 relaxation in VASP, 6 runs (97 to 103 atoms): 232 to 1,437 s each on 16 vCPUs (AMD EPYC, Intel Xeon).", "r²SCAN response to a field in VASP, 4 runs (97 to 100 atoms): 1,029 to 2,185 s each on 16 vCPUs (AMD EPYC, Intel Xeon).", "r²SCAN+rVV10 force constants in VASP, 4 runs (97 to 100 atoms): 465 to 872 s each on 16 vCPUs (AMD EPYC, Intel Xeon).", "r²SCAN+rVV10 elastic constants in VASP, 6 runs (97 to 103 atoms): 553 to 1,453 s each on 16 vCPUs (AMD EPYC, Intel Xeon).", "HSE06 levels in VASP, 4 runs (97 to 100 atoms): 178 to 417 s each on 16 vCPUs (AMD EPYC).", "r²SCAN optical spectrum in VASP, 4 runs (97 to 100 atoms): 397 to 1,234 s each on 16 vCPUs (AMD EPYC)."]}